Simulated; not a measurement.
{"formula": "V2RuGe", "space_group": "P2_1/m", "property": "plasma frequency and Fermi velocity", "method": {"name": "r²SCAN", "program": "The DFT code and BoltzTraP2 26.3.1", "known_error": "In our tests on 28 metals, its plasma frequencies missed the measured ones by 13% in the median and were mostly too high, most of all in the magnets Fe and FeSn, at 1.7 and 2.6 times the measured."}, "notes": ["BoltzTraP2 interpolated the bands from 1425 irreducible k-points. The sums over the Fermi surface are at 300 K, without spin–orbit coupling. The plasma frequency is Drude's, unscreened. All electrons are taken to have one mean free path λ, which isn't calculated. Correlations that make electrons heavier are left out."], "structure": {"cell": {"a": 4.968, "b": 4.253, "c": 5.074, "beta": 96.88}, "sites": [["V", "2e", 0.1181, 0.25, 0.4496], ["V", "2e", 0.1412, 0.25, 0.9446], ["Ru", "2e", 0.6311, 0.25, 0.1981], ["Ge", "2e", 0.6537, 0.25, 0.7049]], "relaxed_in": "r²SCAN", "starting_structure": "a calculated one from the Alexandria database"}, "values": {"plasma_frequency_eV": 3.33, "rms_fermi_velocity_1e5_m_per_s": 2.9, "resistivity_times_mean_free_path_1e-16_ohm_m2": 14.1, "lowest_plasma_frequency_eV": 2.05, "highest_plasma_frequency_eV": 4.51, "resistivity_times_mean_free_path_along_best_axis_1e-16_ohm_m2": 8.02, "resistivity_times_mean_free_path_along_worst_axis_1e-16_ohm_m2": 30.8}, "ground_state": {"method": "r²SCAN", "program": "dft", "energy_above_hull_meV_per_atom": 84, "magnetic_order": "none"}, "notes_on_the_results": {"notes": ["The plasma frequency is 4.51 eV at 3° from c, 2.94 along b and 2.05 at 3° from the normal to the bc plane, with a root mean square of 3.33. On their own k-mesh, these sums have 0.67 states per eV and atom at the Fermi level.", "The resistivity times λ is 8.02 × 10⁻¹⁶ Ω m² at 3° from c, 17.8 along b and 30.8 at 3° from the normal to the bc plane, with a harmonic mean of 14.1.", "The remaining notes are on the crystal's structure and ground state.", "Another structure of this formula, one built by analogy with a form of V₂FeGe, in space group Ama2, lies 70 meV per atom below the crystal."]}, "run_times": {"this_property": ["r²SCAN single point with band energies, 5 runs (8 atoms, 420 k-points): from 7 s (bands at 549 k-points) to 16 s (bands at 320 k-points) on 16 vCPUs, summing to 59 s.", "BoltzTraP2, band interpolation and Boltzmann transport, 3 runs (8 atoms, 6 bands): from 4 s (194 irreducible k-points) to 11 s (1,425 irreducible k-points) on 4 vCPUs (AMD EPYC), summing to 20 s.", "Together these used 17 vCPU-minutes."]}}